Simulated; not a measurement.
{"formula": "MnZrSnO6", "space_group": "P4_2nm", "property": "phonon spectrum", "method": {"name": "harmonic phonons by finite displacements in r²SCAN+U", "program": "The DFT code for the forces and phonopy 4.13 for the interpolation, with our own scripts for the force constants and sums", "known_error": "In our tests of r²SCAN on magnetic insulators, mostly with a U, the highest optical frequency at Γ, without any longitudinal shift, was typically 1% from the measured one and at worst 35% (17 crystals), and the entropy, which lacks the spins' part, up to 22% too low (4)."}, "notes": ["The force constants are from frozen waves at 6 distinct wavevectors, on a superlattice that is at least 9 Å across.", "The LO–TO splitting is from Born charges and ε∞ found by perturbation theory with PBEsol+U, on the crystal as relaxed in PBEsol+U, with a U of 3.9 eV on Mn, so the longitudinal modes and the highest frequency are less sure than the rest.", "On a superlattice under 10 Å across the displacements may be off by 5% or more, since it has few of the long waves on which they rest.", "The sums over the modes are given whether or not the crystal survives to each temperature, and leave out anharmonicity, thermal expansion and the spins' part.", "An instability between the calculated wavevectors could be missed, as could a weak one to a uniform strain.", "The Debye temperature is that of a Debye spectrum with the same mean frequency, and can lie far from the usual one, which rests on the sound waves.", "The dispersion's lines are in the reciprocal axes of the conventional cell, and run from Γ up to the wave that doubles the primitive cell. A point with * is interpolated, which is least sure for the lowest branches, and can make a real mode imaginary. At ζ = 0 the longitudinal modes have their shift for that direction. On a superlattice under 10 Å across, a low mode with * can be off by half or more, as one was in our test of HfVGe.", "The values leave out spin–orbit coupling.", "The remaining notes are on the crystal's structure and ground state.", "In our tests on oxides, the gap in r²SCAN with a U missed measured ones by 0.5 eV on average, and was about as often too wide as too narrow.", "r²SCAN+U can choose the wrong magnetic order, or give one to a crystal that really has none."], "values": {"has_imaginary_modes": false, "highest_frequency_cm-1": 778, "optical_frequencies_at_gamma_cm-1": [86, 86, 120, 147, 147, 157, 187, 200, 200, 227, 227, 255, 255, 270, 270, 275, 288, 288, 315, 327, 336, 342, 342, 358, 358, 374, 399, 436, 436, 438, 452, 452, 491, 497, 497, 504, 504, 516, 530, 530, 555, 558, 590, 590, 628, 642, 661, 686, 690, 749, 778], "frequencies_at_zone_boundary_cm-1": {"M": [61, 61, 93, 93, 125, 125, 168, 168, 187, 187, 216, 216, 246, 246, 257, 257, 264, 264, 269, 269, 287, 287, 300, 300, 346, 346, 362, 362, 402, 402, 445, 445, 459, 459, 463, 463, 497, 497, 503, 503, 519, 519, 521, 521, 537, 537, 596, 596, 680, 680, 719, 719, 765, 765], "Z": [63, 63, 71, 71, 136, 136, 147, 147, 149, 149, 201, 201, 222, 222, 231, 231, 271, 271, 282, 282, 293, 293, 344, 344, 359, 359, 359, 359, 390, 390, 442, 442, 454, 454, 491, 491, 502, 502, 504, 504, 531, 531, 558, 558, 590, 590, 629, 629, 670, 670, 698, 698, 767, 767], "A": [65, 65, 100, 100, 141, 141, 171, 179, 209, 218, 218, 225, 230, 230, 246, 247, 251, 251, 258, 258, 260, 270, 296, 303, 360, 365, 366, 366, 411, 411, 452, 452, 460, 460, 464, 474, 486, 498, 498, 511, 514, 515, 518, 518, 536, 536, 596, 596, 677, 679, 717, 728, 757, 770], "X": [116, 116, 131, 131, 153, 153, 165, 165, 170, 170, 186, 186, 220, 220, 237, 237, 251, 251, 285, 285, 303, 303, 335, 335, 344, 344, 350, 350, 399, 399, 435, 435, 452, 452, 480, 480, 494, 494, 507, 507, 526, 526, 559, 559, 612, 612, 626, 626, 668, 668, 705, 705, 764, 764], "R": [124, 124, 132, 132, 148, 148, 162, 162, 169, 169, 206, 206, 219, 219, 238, 238, 260, 260, 274, 274, 279, 279, 327, 327, 348, 348, 356, 356, 399, 399, 438, 438, 461, 461, 471, 471, 508, 508, 510, 510, 522, 522, 556, 556, 610, 610, 637, 637, 643, 643, 732, 732, 746, 746]}, "dispersion_cm-1": {"(ζ, 0, 0)": {"ζ = 0": [0, 0, 0, 86, 88, 120, 147, 147, 157, 187, 200, 206, 227, 246, 255, 255, 270, 275, 281, 288, 297, 315, 327, 336, 342, 344, 358, 374, 398, 399, 436, 437, 438, 452, 458, 491, 497, 497, 504, 516, 517, 530, 555, 558, 569, 590, 628, 642, 661, 686, 690, 721, 749, 778], "ζ = 1/4*": [70, 96, 104, 106, 116, 146, 150, 151, 157, 190, 190, 194, 215, 221, 250, 258, 269, 269, 273, 282, 311, 316, 329, 337, 337, 345, 352, 363, 397, 400, 437, 440, 449, 455, 467, 484, 486, 499, 510, 511, 520, 523, 547, 557, 586, 617, 620, 650, 665, 672, 680, 738, 740, 775], "ζ = 1/2": [116, 116, 131, 131, 153, 153, 165, 165, 170, 170, 186, 186, 220, 220, 237, 237, 251, 251, 285, 285, 303, 303, 335, 335, 344, 344, 350, 350, 399, 399, 435, 435, 452, 452, 480, 480, 494, 494, 507, 507, 526, 526, 559, 559, 612, 612, 626, 626, 668, 668, 705, 705, 764, 764]}, "(ζ, ζ, 0)": {"ζ = 0": [0, 0, 0, 86, 88, 120, 147, 147, 157, 187, 200, 206, 227, 246, 255, 255, 270, 275, 281, 288, 297, 315, 327, 336, 342, 344, 358, 374, 398, 399, 436, 437, 438, 452, 458, 491, 497, 497, 504, 516, 517, 530, 555, 558, 569, 590, 628, 642, 661, 686, 690, 721, 749, 778], "ζ = 1/4*": [73, 78, 91, 129, 138, 145, 156, 171, 176, 179, 195, 202, 207, 238, 238, 250, 264, 268, 270, 285, 301, 306, 324, 328, 335, 342, 353, 373, 396, 400, 441, 446, 450, 456, 457, 481, 482, 502, 504, 514, 518, 531, 538, 549, 575, 591, 613, 628, 660, 687, 693, 731, 753, 775], "ζ = 1/2": [61, 61, 93, 93, 125, 125, 168, 168, 187, 187, 216, 216, 246, 246, 257, 257, 264, 264, 269, 269, 287, 287, 300, 300, 346, 346, 362, 362, 402, 402, 445, 445, 459, 459, 463, 463, 497, 497, 503, 503, 519, 519, 521, 521, 537, 537, 596, 596, 680, 680, 719, 719, 765, 765]}, "(0, 0, ζ)": {"ζ = 0": [0, 0, 0, 86, 86, 120, 147, 147, 157, 187, 200, 200, 227, 227, 255, 255, 270, 270, 279, 288, 288, 315, 327, 342, 342, 358, 358, 362, 374, 399, 436, 436, 452, 452, 491, 497, 497, 504, 504, 515, 530, 530, 555, 558, 590, 590, 627, 642, 661, 661, 690, 693, 751, 778], "ζ = 1/4*": [37, 37, 76, 83, 83, 128, 141, 141, 172, 173, 201, 201, 223, 229, 229, 260, 269, 270, 270, 285, 285, 316, 337, 343, 343, 358, 358, 364, 380, 397, 440, 440, 452, 452, 494, 494, 495, 503, 503, 512, 531, 531, 556, 559, 590, 590, 627, 635, 665, 668, 693, 696, 757, 775], "ζ = 1/2": [63, 63, 71, 71, 136, 136, 147, 147, 149, 149, 201, 201, 222, 222, 231, 231, 271, 271, 282, 282, 293, 293, 344, 344, 359, 359, 359, 359, 390, 390, 442, 442, 454, 454, 491, 491, 502, 502, 504, 504, 531, 531, 558, 558, 590, 590, 629, 629, 670, 670, 698, 698, 767, 767]}}, "density_of_states": {"bin_width_cm-1": 40, "percent_of_modes": [0, 1, 5, 7, 8, 6, 10, 5, 8, 4, 3, 9, 10, 7, 3, 4, 4, 2, 4, 2]}, "mean_frequency_cm-1": 385, "mean_frequency_by_element_cm-1": {"Mn": 332, "Zr": 211, "Sn": 205, "O": 453}, "debye_temperature_of_the_mean_frequency_K": 739, "widest_gap_cm-1": 24, "branch_groups": [{"branches": 30, "range_cm-1": [0, 411], "kinetic_energy_percent": {"O": 46, "Zr": 19, "Sn": 19, "Mn": 16}}, {"branches": 24, "range_cm-1": [435, 778], "kinetic_energy_percent": {"O": 93}}], "zero_point_energy_meV_per_atom": 71.7, "vibrational_free_energy_meV_per_atom": {"50 K": 72, "100 K": 71, "200 K": 63, "298 K": 50, "600 K": -28, "1000 K": -186}, "vibrational_entropy_J_per_K_mol_atoms": {"50 K": 0.7, "100 K": 3.4, "200 K": 10.4, "298 K": 16.9, "600 K": 31.6, "1000 K": 43.7}, "isochoric_heat_capacity_J_per_K_mol_atoms": {"50 K": 1.9, "100 K": 6.4, "200 K": 14.1, "298 K": 18.5, "600 K": 22.9, "1000 K": 24.2}, "isochoric_specific_heat_at_298_K_J_per_g_K": 0.46, "mean_on_site_force_constant_N_per_m": {"Mn": 415, "Zr": 318, "Sn": 390, "O": 222}, "rms_displacement_along_one_axis_at_298_K_Å": {"Mn": 0.053, "Zr": 0.064, "Sn": 0.056, "O": 0.074}, "rms_displacement_along_one_axis_at_0_K_Å": {"Mn": 0.034, "Zr": 0.034, "Sn": 0.03, "O": 0.054}, "rms_displacement_by_axis_at_298_K_Å": {"Mn": {"c": 0.05, "perpendicular to c": 0.055}, "Zr": {"c": 0.054, "perpendicular to c": 0.068}, "Sn": {"c": 0.05, "perpendicular to c": 0.059}, "O": {"c": 0.066, "perpendicular to c": 0.077}}}, "structure": {"cell": {"a": 4.69, "c": 9.326}, "sites": [["Mn", "2a", 0, 0, 0], ["Zr", "2a", 0, 0, 0.3327], ["Sn", "2a", 0, 0, 0.6655], ["O", "4c", 0.1855, 0.1855, 0.8429], ["O", "4c", 0.1898, 0.1898, 0.155], ["O", "4c", 0.2102, 0.2102, 0.5006]], "relaxed_in": "r²SCAN+U (U = 1.7 eV on Mn)", "starting_structure": "a calculated one from the Alexandria database"}, "ground_state": {"method": "r²SCAN+U", "program": "dft", "energy_above_hull_meV_per_atom": 84, "magnetic_order": "antiferromagnetic"}, "notes_on_the_results": {"notes": ["The optical frequencies at Γ are without the shift of the longitudinal modes, which takes none above the highest.", "The zone's boundary is listed only where a wave doubles the cell. The softest mode there has 53% of its kinetic energy on Zr, 31% on Sn and 15% on O, and moves the atoms mostly perpendicular to c. Zr moves furthest.", "The forces are those of its calculated antiferromagnetic order at 0 K."]}, "run_times": {"this_property": ["r²SCAN+U single point, 74 runs (spin-polarised): from 20 s (36 atoms, 64 k-points) to 2.2 min (72 atoms, 32 k-points) on 16 vCPUs, summing to 75 min.", "PBEsol+U single point (36 atoms, 32 k-points, spin-polarised): 22 s on 4 vCPUs (AMD EPYC).", "PBEsol+U single point (36 atoms, 100 k-points, spin-polarised): 19 s on 16 vCPUs (AMD EPYC).", "PBEsol+U relaxation (36 atoms, 32 k-points, spin-polarised, 5 steps): 21 s on 16 vCPUs (AMD EPYC).", "PBEsol+U single point with band energies, 2 runs (36 atoms, 100 k-points, spin-polarised): 17 s (bands at 3 k-points) and 43 s (bands at 39 k-points) on 16 vCPUs.", "PBEsol+U DFPT permittivity and Born charges with their ground state (36 atoms, 75 k-points, further k-points of its own for the field's response, spin-polarised): 2.3 min on 16 vCPUs (AMD EPYC).", "phonopy, phonon spectrum and thermal properties from given force constants (18 atoms): 3 s on 4 vCPUs (AMD EPYC).", "phonopy, phonon density of states from given force constants (18 atoms): 2 s on 4 vCPUs (AMD EPYC).", "phonopy, phonon dispersion from given force constants (18 atoms): 1 s on 4 vCPUs (AMD EPYC).", "Together these used 21 vCPU-hours."]}}